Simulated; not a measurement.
{"film": "organosilicate glass (SiCOH) with one methyl group to three Si", "guest": "Mo", "method": "Plane-wave PAW DFT in our DFT code, at Γ, in fixed periodic cells with one added atom of the guest. Many starts were proposed by a learned potential, and r²SCAN found every structure here, with a cutoff of 330 eV, coarse grids and a held total spin. Energies are single points at those structures, with a free spin and the program's search for lower electronic states, in r²SCAN, r²SCAN+rVV10 and PBEsol at 570 eV, and in HSE06 and DD-PBE0 at 510 eV. (The cutoffs are smooth, and the program's warnings quote their upper ends, 10% higher.) Another method may prefer another site, spin or path than r²SCAN's. DD-PBE0 is PBE0 with 1/ε∞ of exact exchange, here 0.48. A full shell with a wide gap was tested for a magnetic state only in r²SCAN. There is no spin–orbit coupling, and no thermal or zero-point term. A cell's highest filled and lowest empty Kohn–Sham levels are given where they lie at the guest, shifted for its images, which can put them outside the gap.", "cells": "The film is modelled by 5 periodic cells, with no surface, which were chosen from 12 for a low energy and a wide gap. Each was built from chosen groups, with no dangling bond, by Wooten, Winer and Weaire's bond switching on our own rough springs, at a chosen 1.72 g/cm³, so its chemistry is assumed, and a deposited film has more defects. The learned potential PET-MAD-S 1.6 then relaxed each, with or without a brief anneal, and kept whichever of 60 or more local disturbances lowered it, and r²SCAN+rVV10 relaxed it to zero stress. This record uses 3 of them.", "check_against_measurements": "We found no measured energy of solution or charge level to check these against. Ten ions' bonds in silica, two silicate glasses and As₂Se₃ were a mean of 3.7% from those in X-ray absorption, and mostly too long, which missed our mark of 3%. The measured ions have compensating charges nearby, which these lack, and six are in a glass of another composition.", "known_errors": "Cells scatter by a median 0.14 eV, and in 10 trials another seed's first search moved the stablest energy by a mean of 0.15 eV (each about 6% of a typical one), and at worst by 0.65 eV. In cells four times as large, 9 energies at charge +1 moved by a mean of 0.02 eV (about 1%), 16 at +2 by 0.10 eV (2%), and 10 at higher charges by 0.25 eV (5%), and at worst by 0.53 eV. About a tenth of charged sites have a potential that is centred away from the guest, and can be further off. VASP's r²SCAN, at the same structures, differed from 21 energies of solution by a mean of 0.04 eV (1.5%). A search twice as hard found a site over 0.1 eV lower for 16 of 81 charges, and ended that much higher for 3. Real films have rarer and deeper sites, and other defects, than a few small cells do, and their density may differ.", "film_alone": {"atoms_in_a_cell": {"Si": 30, "C": 10, "O": 55, "H": 30}, "density_g_per_cm3": 1.79, "r²SCAN_permittivity_at_Γ_as_a_median_of_three_cells": {"static": 3.27, "optical": 2.07}, "gap_at_Γ_eV": {"r²SCAN": 6.36, "r²SCAN+rVV10": 6.22, "PBEsol": 5.68, "HSE06": 7.25, "DD-PBE0": 10.12}}, "definitions": "An energy of solution is that of moving one atom from its own crystal (bcc Mo, relaxed in each semilocal method on a dense mesh), or from the vacuum, to the lowest site found in a cell. Any electrons go to or from the middle of that method's gap. A real contact sets another Fermi level, and each eV higher adds the charge × 1 eV, so a negative energy needn't mean that the metal dissolves. A charge is the whole cell's, and needn't be the guest's oxidation state. Its images are corrected by Kumagai and Oba's scheme. Charges from 0 to +2 were tried. A learned potential relaxed over 100 starts in a cell, in its voids and its bonds, and at each charge r²SCAN relaxed the lowest few and some others. The guest replaces no atom, so a slow reaction with the film could end lower. A charge has values only if r²SCAN leaves no loose electron, hole or spin in the film in at least half of the cells, though the film's own bonds may take up or give a pair of electrons. A level under 0 or over the gap lies in a band. Two of the film's atoms count as bonded up to 0.33 Å over their covalent radii's sum, unless both are Si, Ge, B or P and they share two or more N, O or C neighbours. A bond is listed as broken or made only if their distance also changes by over 0.5 Å, and a metal's contacts with metals, Si or Ge aren't listed.", "stablest_charge_at_mid-gap": {"r²SCAN": "+1", "r²SCAN+rVV10": "+1", "PBEsol": "+1", "HSE06": "+1", "DD-PBE0": "+1"}, "its_mean_energy_of_solution_eV": {"from_its_crystal": {"r²SCAN": 4.46, "r²SCAN+rVV10": 4.43, "PBEsol": 5.71}, "from_the_free_atom": {"r²SCAN": -1.15, "r²SCAN+rVV10": -1.55, "PBEsol": -1.4, "HSE06": -1.22, "DD-PBE0": -1.58}}, "references'_moments_μB": {"the_free_atom": 6.0}, "mean_charge_levels_over_the_valence_edge_eV": {"r²SCAN": {"+2/+1": 1.98, "+1/0": 3.54}, "r²SCAN+rVV10": {"+2/+1": 2.01, "+1/0": 3.53}, "PBEsol": {"+2/+1": 2.05, "+1/0": 3.01}, "HSE06": {"+2/+1": 2.75, "+1/0": 4.36}, "DD-PBE0": {"+2/+1": 4.46, "+1/0": 6.34}}, "methods_agree_on": {"the_stablest_charge": true, "the_sign_from_its_crystal": true, "the_sign_from_the_free_atom": true}, "by_charge": {"0": {"mean_from_its_crystal_eV": {"r²SCAN": 4.82, "r²SCAN+rVV10": 4.85, "PBEsol": 5.88}, "mean_from_the_free_atom_eV": {"r²SCAN": -0.8, "r²SCAN+rVV10": -1.13, "PBEsol": -1.24, "HSE06": -0.49, "DD-PBE0": -0.3}, "r²SCAN_lowest_sites": {"cell 1": {"from_its_crystal_eV": 4.78, "film's_bonds_changed": {"broken": {"C–H": 1}}, "neighbours_Å": "H 1.73, C 2.20, O 2.62, O 2.66", "guest's_Bader_charge_e": 1.01, "cell's_moment_μB": 4.0, "guest's_Hirshfeld_moment_μB": 3.63, "highest_filled_level": {"over_the_film's_valence_edge_eV": 3.23, "share_on_the_guest": 0.79}, "atoms_within_3.6_Å_of_the_guest_xyz": "H 0.97 -1.40 0.29; C 1.50 1.10 -1.17; O -1.67 1.91 -0.62; H 1.62 2.00 -0.55; O -1.78 -0.96 1.73; H 2.44 0.55 -1.13; H -2.12 -1.54 -1.25; H -3.03 -0.04 -1.07; O -0.72 2.68 1.66; C -3.03 -1.10 -0.83; Si -2.09 2.62 0.80; Si 1.10 1.59 -2.87; O 0.23 -0.89 3.41; O -0.51 1.91 -3.00"}, "cell 2": {"from_its_crystal_eV": 4.77, "film's_bonds_changed": {"broken": {"C–H": 1}}, "neighbours_Å": "H 1.72, C 2.19, O 2.52, O 2.66", "guest's_Bader_charge_e": 0.98, "cell's_moment_μB": 4.0, "guest's_Hirshfeld_moment_μB": 3.64, "highest_filled_level": {"over_the_film's_valence_edge_eV": 3.26, "share_on_the_guest": 0.77}, "atoms_within_3.6_Å_of_the_guest_xyz": "H 0.27 1.38 0.99; C 2.01 -0.67 0.54; O -2.29 0.66 -0.81; O -1.27 -1.56 -1.74; H 2.70 -0.01 -0.01; H 2.16 -0.46 1.60; Si -2.32 -0.35 -2.10; H -1.81 2.09 1.80; O -0.74 -2.74 1.86; Si 2.45 -2.39 0.16; O -2.89 -1.75 0.70"}, "cell 3": {"from_its_crystal_eV": 4.9, "film's_bonds_changed": {"broken": {"C–H": 1}}, "neighbours_Å": "H 1.72, C 2.15, O 2.44", "guest's_Bader_charge_e": 0.99, "cell's_moment_μB": 4.0, "guest's_Hirshfeld_moment_μB": 3.58, "highest_filled_level": {"over_the_film's_valence_edge_eV": 3.36, "share_on_the_guest": 0.72}, "atoms_within_3.6_Å_of_the_guest_xyz": "H -1.47 -0.88 -0.09; C -0.81 1.97 0.26; O 1.42 -1.82 -0.78; H -0.25 2.42 1.09; H -0.56 2.53 -0.65; O 2.62 0.44 -1.04; H -1.76 0.57 -2.33; Si 2.23 -0.90 -1.87; O 1.22 -0.51 -3.06; H 1.83 -1.02 2.68; Si -2.56 2.19 0.63; O 0.41 -3.21 1.17; O 1.89 2.06 2.06; Si 1.31 -3.34 -0.16"}}}, "+1": {"mean_from_its_crystal_eV": {"r²SCAN": 4.46, "r²SCAN+rVV10": 4.43, "PBEsol": 5.71}, "mean_from_the_free_atom_eV": {"r²SCAN": -1.15, "r²SCAN+rVV10": -1.55, "PBEsol": -1.4, "HSE06": -1.22, "DD-PBE0": -1.58}, "r²SCAN_lowest_sites": {"cell 1": {"from_its_crystal_eV": 4.48, "charge_correction_in_that_eV": 0.48, "film's_bonds_changed": "none", "neighbours_Å": "O 2.25, O 2.26", "guest's_Bader_charge_e": 0.87, "cell's_moment_μB": 5.0, "guest's_Hirshfeld_moment_μB": 4.48, "highest_filled_level": {"over_the_film's_valence_edge_eV": 1.66, "share_on_the_guest": 0.77}, "lowest_empty_level": {"over_the_film's_valence_edge_eV": 4.73, "share_on_the_guest": 0.48}, "atoms_within_3.6_Å_of_the_guest_xyz": "O -0.97 0.45 -1.98; O 1.38 -0.30 1.77; O 2.72 -1.05 -0.33; H -1.42 -0.30 2.66; O -1.46 2.61 -0.59; Si 2.89 -0.28 1.08; Si -0.07 -0.33 -3.18; O 1.40 0.32 -2.94; Si -1.54 2.04 -2.08; Si 0.85 0.41 3.21; O 0.08 -1.93 -2.95; O 3.22 1.25 0.81"}, "cell 2": {"from_its_crystal_eV": 4.45, "charge_correction_in_that_eV": 0.46, "film's_bonds_changed": "none", "neighbours_Å": "O 2.25, O 2.25, O 2.79", "guest's_Bader_charge_e": 0.88, "cell's_moment_μB": 5.0, "guest's_Hirshfeld_moment_μB": 4.44, "highest_filled_level": {"over_the_film's_valence_edge_eV": 1.91, "share_on_the_guest": 0.73}, "atoms_within_3.6_Å_of_the_guest_xyz": "O -1.68 -1.13 0.98; O 1.66 1.37 -0.66; O 2.46 -1.06 -0.77; O 0.20 -1.14 2.60; H -1.32 2.48 -0.92; Si -1.40 -0.90 2.62; O -1.73 -2.31 -1.36; Si 3.01 0.46 -0.96; H -1.33 1.55 2.47; Si 1.13 2.96 -0.86; Si -2.35 -2.37 0.12; C -0.57 2.93 -1.57; H -0.57 2.38 -2.52"}, "cell 3": {"from_its_crystal_eV": 4.45, "charge_correction_in_that_eV": 0.47, "film's_bonds_changed": "none", "neighbours_Å": "O 2.21, O 2.22", "guest's_Bader_charge_e": 0.88, "cell's_moment_μB": 5.0, "guest's_Hirshfeld_moment_μB": 4.48, "highest_filled_level": {"over_the_film's_valence_edge_eV": 1.67, "share_on_the_guest": 0.77}, "atoms_within_3.6_Å_of_the_guest_xyz": "O -0.01 -1.48 1.63; O 0.28 1.49 -1.63; H -0.99 0.70 2.49; O -2.42 -1.89 0.64; Si 1.79 1.24 -2.26; O 1.68 0.19 2.72; O -2.34 1.60 -1.54; O 2.85 1.25 -1.04; Si -1.31 -2.54 1.62; Si -1.03 2.49 -1.89; Si 1.21 -1.34 2.77; O 1.74 -0.21 -2.94"}}}, "+2": {"mean_from_its_crystal_eV": {"r²SCAN": 5.66, "r²SCAN+rVV10": 5.54, "PBEsol": 6.51}, "mean_from_the_free_atom_eV": {"r²SCAN": 0.05, "r²SCAN+rVV10": -0.45, "PBEsol": -0.61, "HSE06": -0.35, "DD-PBE0": -0.98}, "r²SCAN_lowest_sites": {"cell 1": {"from_its_crystal_eV": 5.84, "charge_correction_in_that_eV": 1.88, "film's_bonds_changed": "none", "neighbours_Å": "O 2.15, O 2.15, O 2.19, O 2.22", "guest's_Bader_charge_e": 1.46, "cell's_moment_μB": 4.0, "guest's_Hirshfeld_moment_μB": 3.49, "highest_filled_level": {"over_the_film's_valence_edge_eV": -0.73, "share_on_the_guest": 0.75}, "lowest_empty_level": {"over_the_film's_valence_edge_eV": 2.24, "share_on_the_guest": 0.75}, "atoms_within_3.6_Å_of_the_guest_xyz": "O -0.61 -0.11 -2.06; O 0.71 0.04 2.03; O -1.51 1.51 -0.50; O 1.41 -1.66 0.40; Si 1.10 -1.62 2.06; Si -1.36 1.40 -2.17; H 0.46 2.89 0.56; O 0.41 -2.52 -1.81; O -2.08 1.29 1.95; Si -0.75 -1.72 -2.61; Si 1.81 -2.51 -1.00; C 1.31 2.73 1.23; Si 1.04 1.61 2.66; H 2.18 2.40 0.66; H -1.15 -2.59 1.79; Si -2.41 2.25 0.69"}, "cell 2": {"from_its_crystal_eV": 5.52, "charge_correction_in_that_eV": 1.85, "film's_bonds_changed": "none", "neighbours_Å": "O 2.19, O 2.23, O 2.24, O 2.25, O 2.58", "guest's_Bader_charge_e": 1.48, "cell's_moment_μB": 4.0, "guest's_Hirshfeld_moment_μB": 3.46, "highest_filled_level": {"over_the_film's_valence_edge_eV": 0.04, "share_on_the_guest": 0.77}, "lowest_empty_level": {"over_the_film's_valence_edge_eV": 2.39, "share_on_the_guest": 0.69}, "atoms_within_3.6_Å_of_the_guest_xyz": "O -1.67 -1.18 0.78; O 1.72 0.33 -1.38; O -1.22 -0.89 -1.65; O 0.37 0.93 2.02; O 1.35 -2.05 -0.79; Si -2.54 -1.26 -0.67; Si 2.61 -1.11 -1.24; O -1.17 2.72 0.96; Si -1.06 -2.31 1.93; Si 0.05 2.60 1.97; Si 1.35 1.30 -2.71; O -0.35 -1.36 3.04; O 0.08 -3.17 1.18; O 0.01 0.65 -3.34; Si 0.42 -0.01 3.42; Si -0.82 -0.74 -3.28"}, "cell 3": {"from_its_crystal_eV": 5.63, "charge_correction_in_that_eV": 1.84, "film's_bonds_changed": "none", "neighbours_Å": "O 2.15, O 2.20, O 2.24, O 2.26", "guest's_Bader_charge_e": 1.49, "cell's_moment_μB": 4.0, "guest's_Hirshfeld_moment_μB": 3.48, "highest_filled_level": {"over_the_film's_valence_edge_eV": -0.56, "share_on_the_guest": 0.78}, "lowest_empty_level": {"over_the_film's_valence_edge_eV": 2.47, "share_on_the_guest": 0.69}, "atoms_within_3.6_Å_of_the_guest_xyz": "O 1.41 1.48 0.69; O -0.34 1.95 -0.96; O -1.57 -1.02 -1.23; O 0.51 -1.55 1.56; O 2.56 -0.82 -1.03; Si 0.65 2.82 0.06; O 0.63 -2.34 -1.89; H -2.71 0.19 1.45; Si -0.93 -2.56 -1.51; Si -3.07 -0.26 -0.97; O -0.97 -3.16 0.01; Si 1.90 -1.45 -2.38; O -2.76 1.25 -1.48; Si 2.67 1.14 1.74; Si 0.06 -3.15 1.25; Si -1.63 2.27 -1.99; O 1.94 0.21 2.84; Si 1.01 -1.07 3.12; O 1.26 -0.22 -3.24; C -3.41 -0.38 0.84"}}}}, "doubts": ["The cells are too small for a higher charge, which may be stabler."], "run_times": ["the guest's starting places, by geometry alone, 3 runs: 13 s each on 4 vCPUs (Intel Xeon).", "relaxations with a learned potential, and not DFT, 18 runs (126 atoms): 3 to 33 s each on one shared H100.", "relaxations at each charge, in r²SCAN at the searches' cutoff, in our DFT code, 3 runs (126 atoms): 7,117 to 8,094 s each on 16 vCPUs (Intel Xeon).", "single points in r²SCAN, then r²SCAN+rVV10, then PBEsol, with the search for lower states, in our DFT code, 12 runs (125 to 126 atoms): 50 to 756 s each on 8 vCPUs (AMD EPYC, Intel Xeon).", "single points in HSE06, then DD-PBE0, with the search for lower states, in our DFT code, 3 runs (125 atoms): 14 to 23 s each on one H200.", "relaxations at each charge, in r²SCAN at the searches' cutoff, in our DFT code, 2 runs (126 atoms): 2,240 to 2,816 s each on 4 vCPUs (Intel Xeon).", "single points in HSE06, then DD-PBE0, with the search for lower states, in our DFT code, 6 runs (126 atoms): 32 to 42 s each on one H100.", "single points in HSE06, then DD-PBE0, with the search for lower states, in our DFT code, 3 runs (126 atoms): 511 to 1,096 s each on 16 vCPUs (AMD EPYC, Intel Xeon).", "relaxations of the film with the guest taken out, in r²SCAN at the searches' cutoff, in our DFT code, 3 runs (125 atoms): 512 to 964 s each on 4 vCPUs (Intel Xeon).", "the free atom in r²SCAN, in our DFT code (1 atoms): 24 s on 8 vCPUs (AMD EPYC).", "the free atom in r²SCAN+rVV10, in our DFT code (1 atoms): 32 s on 8 vCPUs (AMD EPYC).", "the free atom in PBEsol, in our DFT code (1 atoms): 15 s on 8 vCPUs (AMD EPYC).", "the free atom in HSE06, in our DFT code (1 atoms): 23 s on 8 vCPUs (AMD EPYC).", "the free atom in DD-PBE0, in our DFT code (1 atoms): 32 s on 8 vCPUs (AMD EPYC).", "the guest's own crystal, relaxed in r²SCAN, in our DFT code (1 atoms): 11 s on 8 vCPUs (AMD EPYC).", "the guest's own crystal, relaxed in r²SCAN+rVV10, in our DFT code (1 atoms): 14 s on 8 vCPUs (AMD EPYC).", "the guest's own crystal, relaxed in PBEsol, in our DFT code (1 atoms): 8 s on 8 vCPUs (AMD EPYC)."]}